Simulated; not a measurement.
{"formula": "RhPt2Zn8", "space_group": "Immm", "property": "electric field gradients and quadrupole couplings", "method": {"name": "r²SCAN", "program": "dft", "known_error": "These runs use's own PAW data, which differ from the ground state's."}, "notes": ["The gradients are for atoms at rest. Vzz is the tensor's principal value of largest size. A coupling is the size of eQVzz/h, for the isotope's tabulated quadrupole moment Q (Stone, IAEA, INDC(NDS)-0833, 2021). A site's number counts its element's sites in the structure's order.", "Spin–orbit coupling is left out, which can move the gradients at and beside Pt. In our tests it moved some heavy elements' by next to nothing, and Bi's in Bi₂Se₃ by over half.", "We haven't compared a gradient at Pt with measurement, so the known error doesn't cover it."], "caution": "Some of these results are doubtful; see the notes after them.", "structure": {"cell": {"a": 4.131, "b": 6.857, "c": 11.157}, "sites": [["Rh", "2a", 0, 0, 0], ["Pt", "4i", 0, 0, 0.2937], ["Zn", "4h", 0, 0.1954, 0.5], ["Zn", "4j", 0.5, 0, 0.1455], ["Zn", "8l", 0, 0.2926, 0.1444]], "relaxed_in": "r²SCAN", "starting_structure": "a calculated one from the Alexandria database"}, "values": {"sites": {"Rh": {"Vzz_1e21_V_per_m2": -1.36, "asymmetry": 0.0}, "Pt": {"Vzz_1e21_V_per_m2": 13.9, "asymmetry": 0.13, "Vzz_axis": "along b"}, "Zn1": {"Vzz_1e21_V_per_m2": -2.93, "asymmetry": 0.38, "isotope": "67Zn", "quadrupole_coupling_size_MHz": 8.66, "highest_NQR_line_MHz": 2.53}, "Zn2": {"Vzz_1e21_V_per_m2": 7.54, "asymmetry": 0.51, "isotope": "67Zn", "quadrupole_coupling_size_MHz": 22.2, "highest_NQR_line_MHz": 6.37}, "Zn3": {"Vzz_1e21_V_per_m2": 4.4, "asymmetry": 0.86, "isotope": "67Zn", "quadrupole_coupling_size_MHz": 13.0, "highest_NQR_line_MHz": 3.51}}}, "ground_state": {"method": "r²SCAN", "program": "dft", "energy_above_hull_meV_per_atom": 18, "magnetic_order": "none"}, "notes_on_the_results": {"notes": ["By Löwdin's projections in the DFT code, Pt's d orbitals hold 9.40 electrons, and dxy + dx²−y² − (dxz + dyz)/2 − dz² is −0.04, with z along the axis of Vzz. These counts move charge from anions to cations, so they compare only between sites with like neighbours, and to about 0.03 electron. A positive imbalance makes Vzz more positive, but uneven p orbitals, which aren't counted, often outweigh it.", "The gradient at Pt is what is left of large parts that cancel.", "At Rh, Zn1, Zn2 and Zn3, a coarser mesh of k-points may change the gradient by up to a quarter, or by 0.04 × 10²¹ V/m² where it is small.", "Where the asymmetry is near 1, Vzz's sign and axis say little."]}, "run_times": {"this_property": ["r²SCAN single point with electric field gradients (11 atoms, 1,296 k-points): 56 s on 4 vCPUs (Intel Xeon).", "r²SCAN single point with electric field gradients on a coarser k-mesh as a check (11 atoms, 576 k-points): 25 s on 4 vCPUs (Intel Xeon).", "r²SCAN single point (11 atoms, 576 k-points): 40 s on 4 vCPUs (AMD EPYC).", "Together these used 8.1 vCPU-minutes."]}}